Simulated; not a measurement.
{"formula": "HoNiSb", "space_group": "F-43m", "property": "relaxed structure and ground state", "method": {"name": "PBEsol", "program": "VASP 6.6.1", "in_general": "The crystal is relaxed with density functional theory in VASP, a plane-wave PAW code, using PBEsol, a GGA functional, with spin. DFT starts from a learned potential's guess (PET-MAD or PET-OMat) where that lies near the starting structure, and from the starting structure too where the guess goes far. A few collinear magnetic orders are tried wherever a moment survives, and the relaxation keeps the starting symmetry unless such an order lowers it. All this is at 0 K, for perfectly ordered crystals, without zero-point energy, spin–orbit coupling, a Hubbard U or long-range dispersion forces. VASP gives the energies, forces and stresses, and our own optimiser moves the atoms and the cell, with the stress corrected for the finite cutoff.", "caveats": ["Holding 4f in the core can leave false steps in formation energy against La and Lu, which keep it in the valence. We haven't measured them in PBEsol. A frozen 4f shell overstates the lanthanides' contraction. In our r²SCAN tests against measured cells, insulators' volumes were typically 2% too large with Pr or Nd and 1 to 2% too small with Dy to Tm, against 0.5% too large with Y, La or Lu.", "Our PAW files hold the 4f electrons of Ho in the core, as those of a trivalent ion, so its 4f moments and levels are left out unless a method treats that shell by name."]}, "notes": ["Ho is calculated as trivalent, with its 4f electrons held in the core, so their moment and levels are left out.", "Holding 4f in the core can leave false steps in formation energy against La and Lu, which keep it in the valence. We haven't measured them in PBEsol. A frozen 4f shell overstates the lanthanides' contraction. In our r²SCAN tests against measured cells, insulators' volumes were typically 2% too large with Pr or Nd and 1 to 2% too small with Dy to Tm, against 0.5% too large with Y, La or Lu."], "structure": {"cell": {"a": 6.235}, "sites": [["Ho", "4a", 0, 0, 0], ["Ni", "4c", 0.25, 0.25, 0.25], ["Sb", "4b", 0.5, 0.5, 0.5]], "relaxed_in": "PBEsol", "starting_structure": "a measured one from the Crystallography Open Database", "before_relaxation": {"space_group": "F-43m", "cell": {"a": 6.29}, "sites": [["Ho", "4a", 0, 0, 0], ["Ni", "4c", 0.25, 0.25, 0.25], ["Sb", "4b", 0.5, 0.5, 0.5]]}}, "values": {"volume_Å3_per_atom": 20.2, "density_g_per_cm3": 9.46, "formation_energy_eV_per_atom": -0.952, "band_gap_eV": 0.31, "least_direct_gap_eV": 1.26, "magnetic_order_without_4f_moments": "none"}, "measured": ["Measured at an unlisted temperature: a = 6.290 Å (Proc. Rare Earth Res. Conf., 11th 2, 642, 1974; COD 1537832). The relaxed volume is 2.6% smaller."], "notes_on_the_results": {"notes": ["Relaxed HoNiSb: space group F-43m, 3 atoms in the primitive cell, 20.20 Å³ per atom, 9.46 g/cm³", "Neighbours: Ho has 4 Ni at 2.70 Å and 6 Sb at 3.12 Å. Ni has 4 Ho at 2.70 Å and 4 Sb at 2.70 Å. Sb has 4 Ni at 2.70 Å and 6 Ho at 3.12 Å.", "Formation energy: −0.952 eV per atom, from hcp Ho (space group P6_3/mmc), ferromagnetic fcc Ni (space group Fm-3m) and rhombohedral Sb (space group R-3m).", "Magnetism: no moments survive from a start with parallel spins. Ho's 4f moment is left out, since its 4f electrons are held in the core.", "Band gap (PBEsol): 0.31 eV, indirect, from Γ to X. The least direct gap is 1.26 eV, at a point near k = (0.17, 0.06, 0). Here k is in the reciprocal axes of the conventional cell."]}, "run_times": {"this_calculation": ["The learned potential PET-OMat, first guess at the structure, which DFT may not use (3 atoms): 7 s on 4 vCPUs (Intel Xeon).", "VASP, PBEsol single point, 3 runs (3 atoms): from 13 s (4×4×4 k-mesh, spin-polarised, light settings) to 21 s (8×8×8 k-mesh) on 16 vCPUs, summing to 47 s.", "The learned potential PET-OMat, finite-difference Hessian to precondition DFT's relaxation (3 atoms): 10 s on 4 vCPUs (AMD EPYC).", "VASP, PBEsol relaxation (3 atoms, 6×6×6 k-mesh, 3 steps): 44 s on 16 vCPUs (AMD EPYC).", "VASP, PBEsol single point with band energies (3 atoms, 7×7×7 k-mesh, bands at 99 k-points): 24 s on 16 vCPUs (Intel Xeon).", "Together these used 32 vCPU-minutes."]}}